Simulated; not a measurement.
{"formula": "Ca11Al14O32", "space_group": "C2", "property": "surface energy and band edges", "of": {"face": "(1 0 0)", "terminations": ["Al, with Ca at 0.16 Å, 2 O at 0.33 Å and 4 O at 0.76 Å beneath it as cut", "Ca, with 2 O at 0.18 Å, O at 0.56 Å, 2 O at 0.70 Å, 3 O at 1.00 Å, 2 Al at 1.15 Å, Ca4Al2 at 1.40 Å, 2 Al at 1.65 Å, 3 O at 1.80 Å, 2 O at 2.10 Å, O at 2.24 Å, 2 O at 2.62 Å, Ca at 2.80 Å, Al at 2.90 Å, Ca at 3.06 Å, 2 O at 3.24 Å and 3 O at 3.63 Å beneath it as cut"]}, "method": {"name": "r²SCAN on a slab", "program": "dft"}, "notes": ["The cut breaks 7.7 Ca–O (2.33 to 2.61 Å) and 4.2 Al–O (1.75 to 1.79 Å) bonds per nm², for the two new faces together.", "The slab's two sides differ, so its energy and stress are their means, and any pair of numbers is in the order of the terminations.", "The slab is bare and stoichiometric. A learned potential (PET-OMat) chose its cut.", "The remaining notes are on the crystal's structure and ground state.", "The gap in r²SCAN is typically 20 to 30% too narrow, by our tests."], "caution": "Some of these results are doubtful; see the notes after them.", "values": {"mean_surface_energy_J_per_m2": null, "ionisation_energy_eV": null, "electron_affinity_eV": null}, "structure": {"cell": {"a": 16.972, "b": 11.986, "c": 11.945, "beta": 134.74}, "sites": [["Ca", "2a", 0, 0, 0], ["Ca", "2a", 0, 0.4742, 0], ["Ca", "2b", 0, 0.7275, 0.5], ["Ca", "4c", 0.1124, 0.8637, 0.8609], ["Ca", "4c", 0.1338, 0.3558, 0.3882], ["Ca", "4c", 0.2477, 0.1111, 0.6321], ["Ca", "4c", 0.2499, 0.6098, 0.8871], ["Al", "2a", 0, 0.7359, 0], ["Al", "2b", 0, 0.9886, 0.5], ["Al", "4c", 0.017, 0.5936, 0.2498], ["Al", "4c", 0.0176, 0.1269, 0.2868], ["Al", "4c", 0.1255, 0.3592, 0.8735], ["Al", "4c", 0.2263, 0.8772, 0.2124], ["Al", "4c", 0.2325, 0.8434, 0.7496], ["Al", "4c", 0.2492, 0.6098, 0.6251], ["O", "4c", 0.0325, 0.2602, 0.7382], ["O", "4c", 0.0434, 0.4652, 0.8492], ["O", "4c", 0.0556, 0.6449, 0.1548], ["O", "4c", 0.0622, 0.0582, 0.4525], ["O", "4c", 0.0644, 0.6787, 0.748], ["O", "4c", 0.0683, 0.0458, 0.8844], ["O", "4c", 0.0948, 0.8274, 0.034], ["O", "4c", 0.1008, 0.8968, 0.6555], ["O", "4c", 0.1475, 0.5534, 0.436], ["O", "4c", 0.1497, 0.1633, 0.3613], ["O", "4c", 0.1805, 0.4235, 0.2456], ["O", "4c", 0.1918, 0.0145, 0.2232], ["O", "4c", 0.1926, 0.7106, 0.6571], ["O", "4c", 0.2148, 0.4128, 0.8607], ["O", "4c", 0.2174, 0.3052, 0.0659], ["O", "4c", 0.2189, 0.2957, 0.6302]], "relaxed_in": "r²SCAN", "starting_structure": "a calculated one from the Materials Project", "slab": {"atoms": 171, "thickness_A": 18.1, "surface_cell": {"a": 11.95, "b": 11.99, "gamma": 90.0}}}, "ground_state": {"method": "r²SCAN", "program": "dft", "energy_above_hull_meV_per_atom": 14, "magnetic_order": "none"}, "notes_on_the_results": {"notes": ["As cut, the slab has an electric field inside, from a polar cut or from charge that passes between its sides, and it wasn't relaxed. Another termination of this face needn't have one. Such a field tilts a slab's levels, and makes its energy depend on its thickness. So its figures are unreliable, and none is given as a value."], "on_the_method": {"known_error": "None applies, since it gives no value."}}, "run_times": {"this_property": ["The learned potential PET-OMat, first guess at the structure, which DFT may not use (57 atoms): 12 s on 4 vCPUs (Intel Xeon).", "The learned potential PET-OMat, screening and relaxations of candidate slabs, 7 runs: from 2.3 min (at most 128 atoms, 1 face) to 16 min (at most 200 atoms, 6 faces) on 16 vCPUs, summing to 48 min.", "r²SCAN single point, 29 runs: from 11 s (57 atoms, 12 k-points) to 15 min (171 atoms, 36 k-points, cell with vacuum) on 16 vCPUs (AMD EPYC), summing to 2.2 h.", "r²SCAN single point (57 atoms, 12 k-points): 14 s on 16 vCPUs (AMD EPYC).", "r²SCAN single point (57 atoms, 16 k-points): 65 s on 4 vCPUs (Intel Xeon 6975P-C).", "r²SCAN relaxation in a fixed cell, 4 runs (cell with vacuum): from 68 s (114 atoms, 4 k-points, 7 steps) to 6.2 min (171 atoms, 9 k-points, 7 steps) on 16 vCPUs (AMD EPYC), summing to 12 min.", "r²SCAN single point with band energies, 3 runs: from 11 s (57 atoms, 2×2×2 k-mesh, bands at 1 k-point) to 6.5 min (171 atoms, 9 k-points, bands at 14 k-points, cell with vacuum) on 16 vCPUs (AMD EPYC), summing to 10 min.", "HSE06 single point (57 atoms, 2×2×2 k-mesh): 27 s on 32 vCPUs (Intel Xeon).", "HSE06 single point (114 atoms, 4 k-points, cell with vacuum): 3.4 min on 16 vCPUs (AMD EPYC).", "Together these used 55 vCPU-hours.", "These runs were for 7 cuts of its faces together."]}}